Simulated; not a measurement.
{"step": "cyclo[C(CH3)(NCH3)N(CH3)Si]* → SiN(C(CH3)(NCH3))(CH3)*", "face": "Ru(10-11)", "about": "Part of a network of reactions for the thermal atomic layer deposition of Ru on itself. The slab was cut from the crystal at rev-vdW-DF2's lattice (a = 2.711, c = 4.276 Å), and is 6.5 Å thick, with its lowest 50% of atoms held. In rev-vdW-DF2 its surface energy is 10% above that of the lowest face that was tried, (0001). In rev-vdW-DF2's tests of this slab with Cl, CO and an adatom, a finer k-mesh than the energies' moved an energy of adsorption by up to 0.02 eV (1.0%), a wider cell (where the site was the same) by 0.008 eV (0.4%), and more held layers by 0.09 eV (4.8%), where the percentages are of those energies' mean size.", "method": "Plane-wave PAW DFT in our DFT code. rev-vdW-DF2 made the structures and vibrations, from starts that learned potentials proposed, and r²SCAN+rVV10, optB88-vdW and RPBE are single points on those structures. optB88-vdW is close kin to rev-vdW-DF2, so their agreement shows little, and RPBE has no dispersion, so it binds large fragments too weakly. A star marks what is adsorbed. Each fragment is alone in its cell on a clean face, where a film that grows is crowded and rough. Energies are electronic, with no zero-point energy unless they say so. The slab is Ru56, with its lowest 28 atoms held, in a cell of 0.93 nm² by 25 Å, with a dipole correction. Its k-mesh is 2×2 shifted for structures and 3×3 for energies, which are extrapolated from a Gaussian smearing of 0.2 eV. Each energy had a search for lower electronic states. rev-vdW-DF2's also tested for a magnet, and the other methods have spin only where it found one. Wavenumbers are with the slab held still, so by the reduced mass the stretch of a bond to one of its atoms is too low, by up to about half where that atom is much the lighter. Reactants and products are each at their lowest found, and apart, from runs that aren't among those timed here. Atoms count as bonded within 1.22 times the sum of their covalent radii plus 0.1 Å, and hollows of different stacking aren't told apart.", "search": "The learned potential PET-MAD began 18 scans and 40 guesses with the bonds half made, and refined the lowest, which it also tried at 24 other places. Another learned potential climbed from 32 copies of the lowest tops. DFT tried 2 of the lowest paths, and a lower one may exist. Moves between sites and conformers are taken to be faster than the step. One calculator jumped between all these structures, which is the likely cause of any warning on its trajectory's energy.", "known_errors": ["Against 15 barriers of small molecules on Ru, Rh, Ir and NiAl, derived from measurements (three are those of functionals that match molecular beams, one of them RPBE), the mean absolute error was 0.41 eV (46% of the mean size) in rev-vdW-DF2, 0.50 (55%) in r²SCAN+rVV10, 0.35 (39%) in optB88-vdW and 0.16 (18%) in RPBE. On average rev-vdW-DF2 put the 7 from the gas 0.56 eV (77%) too low, the 5 splittings on the surface 0.29 eV (31%) too low and the 3 recombinations 0.28 eV (22%) too high. In rev-vdW-DF2, 29 differences between them of over 0.2 eV (0.87 on average) were 58% off, and 86% had the right sign. So rev-vdW-DF2 missed our pass mark (0.2 eV and 25%, with differences under 50% off and 85% right in sign). RPBE met it. Trends between faces are barely tested. No measured case had a halogen, a precursor or a large ligand, or was on Mo or a silicide.", "A random 162 steps were searched again on PET-MAD alone, about three times as hard and from another seed. In rev-vdW-DF2 its top was over 0.1 eV lower (about 14% of a typical barrier) in 24, and that much higher in 11. Only 10 of the lower ones were converged saddles that lead to the products, and those were at most 0.5 eV lower.", "As a test of the program alone, VASP made r²SCAN+rVV10 single points on the same structures for 1099 steps of smaller fragments without spin. Its barriers differed from our DFT code's by a mean 0.004 eV (0.6% of their mean size), and by at most 0.03."], "outcome": "The top is a saddle that was converged on DFT's forces, with a negative curvature along its mode. DFT relaxations from its two sides gave the structures before and after it. Those could stop at 0.05 eV/Å, so either may be a shelf and no true minimum. It's the highest point of a path of several stages, not all of which DFT followed. This stage only stretches the bond past its limit, and the step then ends over a later saddle, 0.21 eV lower in rev-vdW-DF2.", "top_above_the_reactants_eV": {"rev-vdW-DF2": 0.54, "r²SCAN+rVV10": 0.52, "optB88-vdW": 0.56, "RPBE": 0.62, "range": "0.10 eV, 18% of their mean size (0.04 eV without RPBE)"}, "reaction_energy_eV": {"rev-vdW-DF2": -0.42, "r²SCAN+rVV10": -0.46, "optB88-vdW": -0.4, "RPBE": -0.19, "range": "0.27 eV, 73% of their mean size (0.06 eV without RPBE)", "signs": "agree"}, "rates": {"about": "By transition-state theory, at kT/h over the highest in free energy of the top and the two sides, with no tunnelling, diffusion or count of equivalent paths. Where two fragments meet, a constant is per site, and is to be multiplied by both coverages. The adsorbate's atoms vibrate harmonically on a rigid slab, with imaginary modes and those under 50 cm⁻¹ raised to that, which understates the entropy of what is loosely bound.", "°C": [200, 300, 400], "forward": {"rev-vdW-DF2_zero_point_change_to_the_top_eV": -0.01, "rev-vdW-DF2_prefactor_over_the_top_at_300_°C_per_s": "2.7e+12", "log10_rate_constant_per_s": {"rev-vdW-DF2": [6.7, 7.7, 8.4], "r²SCAN+rVV10": [7.0, 8.0, 8.6], "optB88-vdW": [6.5, 7.6, 8.3], "RPBE": [5.9, 7.1, 7.9], "range": [1.1, 0.9, 0.7], "range_without_RPBE": [0.5, 0.4, 0.3]}}, "backward": {"rev-vdW-DF2_zero_point_change_to_the_top_eV": -0.03, "rev-vdW-DF2_prefactor_over_the_top_at_300_°C_per_s": "1.2e+13", "log10_rate_constant_per_s": {"rev-vdW-DF2": [3.1, 4.9, 6.1], "r²SCAN+rVV10": [2.9, 4.7, 6.0], "optB88-vdW": [3.2, 5.0, 6.2], "RPBE": [4.7, 6.2, 7.3], "range": [1.8, 1.5, 1.3], "range_without_RPBE": [0.3, 0.3, 0.2]}}}, "in_rev-vdW-DF2": {"apart": {"cyclo[C(CH3)(NCH3)N(CH3)Si]*": "N to 2 Ru; C to 1 Ru; Si to 4 Ru", "SiN(C(CH3)(NCH3))(CH3)*": "N to 2 Ru; C to 1 Ru; N to 1 Ru; Si to 4 Ru"}, "along_the_path": {"before": {"eV_against_the_top_on_the_structures_mesh": -0.07, "parting_C6–Si11_Å": 2.36, "bonded": "N to 2 Ru; C to 1 Ru; Si to 4 Ru"}, "top": {"eV_against_the_top_on_the_structures_mesh": 0.0, "parting_C6–Si11_Å": 2.5, "bonded": "N to 2 Ru; Si to 4 Ru"}, "after": {"eV_against_the_top_on_the_structures_mesh": -0.32, "parting_C6–Si11_Å": 2.69, "bonded": "H to 1 Ru; N to 2 Ru; Si to 4 Ru"}}, "at_the_top": {"bonds_to_the_slab_Å": {"N5–Ru(s)": [2.05, 2.22], "Si11–Ru(s)": [2.31, 2.32, 2.42, 2.51]}, "own_bonds_Å": {"C1–N5": 1.48, "N5–C6": 1.43, "C6–C7": 1.51, "C6–N12": 1.39, "Si11–N12": 1.8, "N12–C13": 1.46}, "bader_charge_e": 0.25, "bader_charges_e": {"C1": 0.3, "N5": -0.99, "C6": 0.64, "C7": 0.01, "Si11": 1.13, "N12": -1.36, "C13": 0.33}, "work_function_eV": {"clean": 5.2, "with_it": 3.84}, "d_band_centre_of_the_bonded_atoms_when_clean_eV": -1.38, "largest_move_of_a_slab_atom_Å": 0.21, "wavenumbers_cm-1": "94i 68 124 132 171 190 202 231 238 251 269 272 303 316 349 411 492 605 662 758 897 981 1000 1060 1069 1086 1094 1135 1212 1257 1339 1357 1386 1397 1411 1421 1429 1434 1447 2788 2873 2888 2929 2983 2984 2989 3024 3028", "structure_Å": "C1 0.00 0.00 2.67; H2 -0.81 -0.23 3.38; H3 0.30 -0.96 2.19; H4 0.88 0.39 3.20; N5 -0.48 0.96 1.66; C6 -0.93 2.20 2.22; C7 0.07 3.01 3.02; H8 -0.18 4.07 3.01; H9 0.07 2.67 4.07; H10 1.08 2.88 2.60; Si11 -3.14 1.58 1.26; N12 -2.23 2.16 2.70; C13 -2.76 3.27 3.49; H14 -3.82 3.07 3.70; H15 -2.69 4.22 2.93; H16 -2.22 3.36 4.44; Ru(s) -1.65 0.25 -0.09; Ru(s) 0.59 1.55 0.02; Ru(s) -1.66 2.98 -0.20; Ru(s) -4.46 0.12 0.05; Ru(s) -4.45 3.04 0.02"}}, "doubts": ["Some of these results are doubtful; see the notes after them."], "notes_on_the_results": {"doubts": ["cyclo[C(CH3)(NCH3)N(CH3)Si]* has a pose 0.10 eV lower in rev-vdW-DF2 that counts as broken, though its C–Si distance is only 2.58 Å, so its energy depends on where a bond is taken to end."]}, "run_times": ["a search for a fragment's poses with the learned potential PET-MAD (72 atoms): 909 s on 16 vCPUs (Intel Xeon).", "a search for a step's saddles with the learned potential PET-MAD (72 atoms): 1,111 s on 16 vCPUs (Intel Xeon).", "rev-vdW-DF2 search for a saddle and its ends in our DFT code, with the learned potential PET-MAD choosing the steps, 3 runs (72 atoms): 632 to 1,901 s each on 16 vCPUs (AMD EPYC, Intel Xeon).", "rev-vdW-DF2 relaxation of a slab in our DFT code (56 atoms): 27 s on 16 vCPUs (AMD EPYC).", "rev-vdW-DF2 single point on a slab in our DFT code, with a search for lower electronic states, 3 runs (56 to 72 atoms): 19 to 530 s each on 16 vCPUs (AMD EPYC).", "r²SCAN+rVV10 single point on a slab in our DFT code, with a search for lower electronic states, 2 runs (56 to 72 atoms): 107 to 166 s each on 16 vCPUs (AMD EPYC).", "optB88-vdW single point on a slab in our DFT code, with a search for lower electronic states, 2 runs (56 to 72 atoms): 68 s each on 16 vCPUs (Intel Xeon).", "RPBE single point on a slab in our DFT code, with a search for lower electronic states, 2 runs (56 to 72 atoms): 29 to 136 s each on 16 vCPUs (AMD EPYC, Intel Xeon).", "searches for saddles and their ends with a learned potential, and not DFT (72 atoms): 13 s on one shared H100.", "rev-vdW-DF2 force constants of an adsorbate by finite differences in our DFT code, 3 runs (72 atoms): 390 to 1,640 s each on 16 vCPUs (AMD EPYC, Intel Xeon)."]}